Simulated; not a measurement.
{"formula": "WFe4Al5", "space_group": "P4/mmm", "property": "relaxed structure and formation energy", "method": {"name": "r²SCAN", "program": "dft", "known_error": "On magnetic metals in our tests, it missed measured formation enthalpies by 0.08 eV per atom and volumes by 2% on average. Its competing phases and elements may have used any of our builds. Put on one zero, their energies agreed within 0.13 meV per atom in nine of ten, but about one magnetic run in fifty ended in another state."}, "notes": ["A learned potential took the relaxation's first steps, and DFT finished it. No distortion of lower symmetry was looked for, except any that an order of spins or orbitals brings, so the crystal may be unstable against one.", "The values with spin–orbit coupling rest on a further run, with no atom moved and the spins started along c. All the others leave it out.", "The hull is built from a list of measured and predicted phases of these elements, in the same method. Most of those were relaxed by a learned potential and then loosely by DFT, which in a few left the potential's cell as it was.", "In our tests the cohesive energies of 22 transition metals missed by 0.4 eV per atom on average, and a compound carries its elements' errors in proportion.", "The states at the Fermi level are averaged over about 0.1 eV.", "A label such as Fe1 counts that element's sites, in the structure's order.", "The formation energy is relative to bcc W, ferromagnetic bcc Fe and fcc Al.", "Our list of phases has no other structure of this formula, so none was compared.", "r²SCAN puts the magnetic metals Cr, Fe and Co too low in energy beside many of their compounds, so one that has been made can seem unstable, most of all where that element is among its competing phases. In our tests, the formation energies of CoSb, Co₂P, Zr₂Co, HfCo₂, FeGe, FeSi and Cr₃Si lay about 0.1 to 0.2 eV per atom above measured ones, but those of Pt's alloys with Cr or Fe (CrPt₃, FePt, FePt₃ and Fe₃Pt) lay about as far below.", "r²SCAN can give a metal moments that are too large, or that the real one lacks, and can choose the wrong order."], "caution": "Some of these results are doubtful; see the notes after them.", "structure": {"cell": {"a": 2.651, "c": 18.884}, "sites": [["W", "1a", 0, 0, 0], ["Fe", "2g", 0, 0, 0.2083], ["Fe", "2g", 0, 0, 0.4026], ["Al", "1d", 0.5, 0.5, 0.5], ["Al", "2h", 0.5, 0.5, 0.1121], ["Al", "2h", 0.5, 0.5, 0.3051]], "relaxed_in": "r²SCAN", "before_relaxation": {"source": "a calculated one from the Alexandria database", "space_group": "P4/mmm", "cell": {"a": 2.858, "c": 15.309}, "sites": [["W", "1a", 0, 0, 0], ["Fe", "2g", 0, 0, 0.2172], ["Fe", "2g", 0, 0, 0.4058], ["Al", "1d", 0.5, 0.5, 0.5], ["Al", "2h", 0.5, 0.5, 0.1276], ["Al", "2h", 0.5, 0.5, 0.3102]]}}, "values": {"formation_energy_eV_per_atom": -0.176, "energy_above_hull_meV_per_atom": 49, "cohesive_energy_eV_per_atom": 4.63, "band_gap_eV": 0.0, "states_at_fermi_level_per_eV_per_atom": 0.38, "unenhanced_sommerfeld_coefficient_mJ_per_K2_per_mol_of_atoms": 0.89, "density_g_per_cm3": 6.78, "volume_Å3_per_atom": 13.28, "magnetic_order": "antiferromagnetic", "kind_of_order_is_decided_in_this_method": true, "net_moment_μB_per_formula_unit": 0.0, "formation_energy_with_spin_orbit_eV_per_atom": -0.174, "band_gap_with_spin_orbit_eV": 0.0, "states_at_fermi_level_with_spin_orbit_per_eV_per_atom": 0.36, "dimensions_of_bonding": 3, "is_polar": false, "nearest_neighbours_Å": {"Fe–Al": 2.61, "W–W": 2.65}, "neighbours": {"W": "4 W at 2.65 Å and 8 Al at 2.83 Å [cuboctahedron]", "Fe1": "8 Al (4 at 2.61 and 4 at 2.62 Å) and 4 Fe at 2.65 Å [cuboctahedron]", "Fe2": "8 Al at 2.63 Å and 4 Fe at 2.65 Å [cuboctahedron]", "Al1": "8 Fe at 2.63 Å and 4 Al at 2.65 Å [cuboctahedron]", "Al2": "4 Fe at 2.61 Å, 4 Al at 2.65 Å and 4 W at 2.83 Å [cuboctahedron]", "Al3": "8 Fe (4 at 2.62 and 4 at 2.63 Å) and 4 Al at 2.65 Å [cuboctahedron]"}, "shortest_distances_of_other_pairs_Å": {"W–Fe": 3.93}, "lowest_mixture_of_other_formulas": [{"formula": "Fe3Al4", "space_group": "C2/m", "share_of_atoms": 0.747, "formation_energy_eV_per_atom": -0.251, "structure_is_by_analogy": true}, {"formula": "W3Al", "space_group": "Pm-3n", "share_of_atoms": 0.133, "formation_energy_eV_per_atom": -0.082, "structure_is_by_analogy": true}, {"formula": "Fe2Al", "space_group": "P-3m1", "share_of_atoms": 0.12, "formation_energy_eV_per_atom": -0.227, "structure_is_from": "Alexandria"}], "energy_above_that_mixture_meV_per_atom": 49}, "notes_on_the_results": {"notes": ["The crystal's relaxation moved far from the starting structure.", "Against the structure on which the magnetic orders were first compared, the lowest one's relaxation strains the crystal by up to 7.4% and shifts atoms by up to 0.09 Å."]}, "run_times": {"relaxation_and_ground_state": ["The learned potential PET-OMat, first guess at the structure, which DFT may not use (10 atoms): 14 s on 4 vCPUs (AMD EPYC).", "r²SCAN single point, 28 runs: from 8 s (10 atoms, 64 k-points, spin-polarised) to 36 s (10 atoms, 676 k-points, spin-polarised) on 4 vCPUs, summing to 10 min.", "r²SCAN single point, 21 runs (20 atoms, spin-polarised): from 7 s (196 k-points, light settings) to 41 s (200 k-points, light settings) on 16 vCPUs, summing to 6.7 min.", "r²SCAN relaxation, 22 runs (spin-polarised): from 8 s (10 atoms, 288 k-points, 5 steps) to 54 s (20 atoms, 196 k-points, 13 steps) on 16 vCPUs, summing to 8.6 min.", "r²SCAN single point, 2 runs (20 atoms, spin-polarised, light settings): 14 s (144 k-points) and 37 s (200 k-points) on 16 vCPUs.", "r²SCAN single point, 3 runs (spin-polarised, light settings): from 26 s (20 atoms, 144 k-points) to 62 s (10 atoms, 242 k-points) on 4 vCPUs (AMD EPYC), summing to 1.9 min.", "r²SCAN single point with band energies (10 atoms, 676 k-points, bands at 184 k-points, spin-polarised): 25 s on 16 vCPUs (AMD EPYC).", "r²SCAN single point with density of states (10 atoms, 162 k-points, 1,296-point k-mesh for the density of states, spin-polarised): 14 s on 16 vCPUs (Intel Xeon).", "r²SCAN+SOC single point with density of states (10 atoms, 162 k-points, 1,296-point k-mesh for the density of states): 63 s on 16 vCPUs (Intel Xeon).", "Together these used 5.6 vCPU-hours."]}}